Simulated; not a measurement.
{"formula": "C15H16N2O4", "space_group": "P-1", "property": "refractive index and optical absorption", "method": {"name": "r²SCAN+rVV10 by independent particles, moved to HSE06's gap, without excitons, local fields, phonons or spin–orbit coupling", "program": "dft", "known_error": "In our tests on three crystals of molecules or rare-gas atoms the refractive index was 6 to 9% too high, partly because their relaxed cells are denser than the measured ones."}, "notes": ["Local fields, which are strong in a molecule or a molecular ion, would lower the index most along its bonds, and can halve the birefringence, though they hardly changed a carbonate's.", "The onsets rest on HSE06's gap, which is too narrow in such crystals, and leave out excitons, which lower a real edge and so take back much of that error, or reverse it. In our two tests, that gap lay 0.3 and 0.4 eV above the measured edge of absorption.", "Coordinates of k are in the reciprocal axes of the conventional cell.", "The remaining notes are on the crystal's structure and ground state.", "In a crystal of molecules, the gap in r²SCAN+rVV10 was typically 35 to 45% narrower than by G₀W₀ in our tests."], "structure": {"cell": {"a": 5.237, "b": 10.982, "c": 11.508, "alpha": 79.2, "beta": 81.87, "gamma": 80.09}, "sites": [["C", "2i", 0.023, 0.4695, 0.1792], ["C", "2i", 0.0564, 0.4183, 0.307], ["C", "2i", 0.0804, 0.7162, 0.5147], ["C", "2i", 0.0906, 0.0736, 0.1869], ["C", "2i", 0.1093, 0.6644, 0.6321], ["C", "2i", 0.1051, 0.011, 0.303], ["C", "2i", 0.2455, 0.4471, 0.3669], ["C", "2i", 0.2346, 0.2284, 0.011], ["C", "2i", 0.2615, 0.3903, 0.4844], ["C", "2i", 0.2564, 0.1609, 0.136], ["C", "2i", 0.2872, 0.0343, 0.37], ["C", "2i", 0.3762, 0.2292, 0.794], ["C", "2i", 0.424, 0.1635, 0.9188], ["C", "2i", 0.4406, 0.1827, 0.2034], ["C", "2i", 0.4557, 0.1197, 0.3194], ["H", "2i", 0.0282, 0.0551, 0.6591], ["H", "2i", 0.0519, 0.9444, 0.8652], ["H", "2i", 0.0359, 0.2337, 0.9901], ["H", "2i", 0.127, 0.2607, 0.677], ["H", "2i", 0.2084, 0.7793, 0.463], ["H", "2i", 0.2099, 0.5422, 0.0225], ["H", "2i", 0.217, 0.812, 0.1363], ["H", "2i", 0.2563, 0.6878, 0.6778], ["H", "2i", 0.2792, 0.3237, 0.0013], ["H", "2i", 0.2962, 0.9874, 0.4614], ["H", "2i", 0.3744, 0.5142, 0.3252], ["H", "2i", 0.3963, 0.5127, 0.1426], ["H", "2i", 0.405, 0.4081, 0.536], ["H", "2i", 0.3849, 0.0667, 0.9264], ["H", "2i", 0.4001, 0.8628, 0.6293], ["H", "2i", 0.4275, 0.7505, 0.8358], ["O", "2i", 0.1437, 0.2231, 0.7668], ["O", "2i", 0.184, 0.5356, 0.8598], ["O", "2i", 0.318, 0.836, 0.0603], ["O", "2i", 0.4587, 0.7182, 0.2733], ["N", "2i", 0.1026, 0.3104, 0.5425], ["N", "2i", 0.223, 0.5167, 0.1117]], "relaxed_in": "r²SCAN+rVV10", "starting_structure": "a measured one from the Crystallography Open Database"}, "values": {"refractive_index_at_long_wavelengths": 1.76, "electronic_permittivity": 3.09, "refractive_index_at_589_nm": 1.8, "refractive_index_at_589_nm_by_polarisation": {"at 40° from b": 1.54, "at 34° from c": 1.91, "at 53° from b": 1.92}, "birefringence_at_long_wavelengths": 0.35, "birefringence_at_589_nm": 0.384, "abbe_number": 25, "onset_of_direct_absorption_at_1_per_μm_eV": 3.84, "onset_above_band_gap_eV": 0.24, "onset_of_direct_absorption_at_10_per_μm_eV": 4.77, "direct_absorption_at_589_nm_per_μm": 0, "efficiency_of_an_ideal_solar_cell_0.5_μm_thick_by_direct_absorption_percent": 0.3}, "ground_state": {"method": "r²SCAN+rVV10", "program": "dft", "energy_above_hull_meV_per_atom": 169, "magnetic_order": "none"}, "notes_on_the_results": {"notes": ["Every transition is moved up by 0.82 eV, which makes the least direct gap 3.62 eV, as in HSE06. That is also its band gap, to within 0.02 eV.", "The transition across r²SCAN+rVV10's least direct gap, at the zone-boundary point k = (0.5, 0, 0.5), is forbidden or nearly so: its Kane energy 2|p|²/m is under 0.01 eV. The first transition at that point whose mean Kane energy is 1 eV or more lies 1.87 eV higher.", "Some polarisation reaches 1 per μm at 3.77 eV, and at 4.67 eV all of them do, a spread of 0.90 eV. The first polarisation lies at 27° from b and the last at 45° from b, 26° apart.", "Up to 11 eV, the mean ε₂, smoothed by 0.1 eV, has peaks of 0.33 at 4.1 eV, 5.2 at 5.8 eV and 1.7 at 7.9 eV.", "The remaining notes are on the crystal's structure and ground state.", "Its volume ends 6% smaller than in the measured structure from which it began. The calculation leaves out thermal and zero-point expansion."]}, "run_times": {"this_property": ["HSE06 single point with band energies (74 atoms, 20 k-points, bands at 6 k-points): 23 s on 32 vCPUs (AMD EPYC).", "r²SCAN+rVV10 single point with independent-particle optics (74 atoms, 32 k-points, 274 bands, k·p interpolation between the k-points): 73 s on 16 vCPUs (AMD EPYC).", "r²SCAN+rVV10 single point with independent-particle optics (74 atoms, 32 k-points, 1 k-point for the optics, 100 empty bands): 61 s on 16 vCPUs (Intel Xeon).", "Together these used 48 vCPU-minutes."]}}